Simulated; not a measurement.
{"material": "amorphous Zr₅₉Y₃₅Ti₆ oxide", "nominal_atomic_percent": {"O": 64.6, "Ti": 2.12, "Y": 12.39, "Zr": 20.88}, "how_its_cells_were_made": "The learned potential PET-MAD-S 1.6 cooled 6 melts of about 97 atoms (starting temperature 3600 to 4500 K) at 85 to 300 K/ps, with its pressure corrected to DFT's, to 45% of their starting temperature, and then to 300 K in a few ps. VASP, in r²SCAN+rVV10 without spin, then relaxed each glass's atoms and volume at 0 K. Springs kept the hot anions from pairing. So fast a quench leaves more disorder than a real glass has, and the composition may really crystallise or unmix.", "remarks": ["Some of these results are doubtful; see the notes after them."], "cell": "Number 4 of 5. One cell's values scatter about the glass's.", "atoms_in_the_cell": {"O": 62, "Ti": 2, "Y": 12, "Zr": 20}, "structure": {"method": "A learned potential's quench, last relaxed in r²SCAN+rVV10 by our DFT code.", "cubic_cell_side_angstrom": 10.922, "positions_angstrom": {"O": [[7.24, 0.41, 10.02], [10.42, 7.64, 6.12], [1.93, 5.24, 5.6], [1.02, 7.32, 3.31], [7.3, 9.34, 7.77], [7.42, 2.53, 4.99], [3.19, 1.93, 2.02], [6.52, 2.9, 10.9], [4.93, 9.71, 10.66], [5.12, 7.97, 8.62], [2.52, 0.61, 7.64], [9.93, 5.38, 4.02], [10.17, 0.13, 7.35], [7.36, 6.66, 1.8], [2.3, 10.87, 10.45], [0.24, 1.44, 9.56], [9.02, 2.9, 9.07], [1.97, 4.23, 3.09], [7.51, 3.19, 2.25], [7.44, 8.62, 10.59], [10.33, 6.59, 1.09], [8.84, 4.77, 10.78], [4.53, 4.73, 2.54], [7.61, 1.1, 7.5], [2.85, 7.68, 10.17], [4.26, 4.7, 10.66], [6.73, 4.04, 7.87], [2.4, 3.19, 7.72], [0.84, 8.86, 0.87], [7.84, 7.79, 5.25], [8.64, 9.24, 2.63], [3.52, 7.34, 4.19], [7.37, 10.66, 5.08], [8.01, 6.55, 7.46], [9.38, 1.36, 0.37], [1.56, 9.08, 7.43], [7.54, 5.0, 4.97], [6.76, 5.97, 10.06], [4.91, 9.12, 6.15], [1.95, 9.51, 4.78], [5.05, 5.64, 5.84], [1.6, 1.45, 5.18], [5.96, 0.34, 1.63], [4.79, 7.13, 1.04], [3.65, 9.73, 2.25], [0.4, 0.3, 2.09], [1.92, 5.73, 1.0], [9.87, 4.74, 7.01], [4.22, 3.39, 5.0], [5.91, 8.91, 3.6], [4.07, 1.79, 10.21], [10.34, 10.41, 4.88], [0.37, 4.54, 9.41], [10.42, 3.65, 1.94], [10.05, 2.42, 4.36], [5.21, 2.05, 6.92], [5.17, 10.8, 8.39], [1.56, 6.43, 7.94], [9.88, 9.94, 9.74], [4.29, 0.41, 5.15], [1.56, 2.94, 0.2], [9.68, 6.97, 9.35]], "Ti": [[6.41, 9.65, 9.41], [7.63, 9.15, 4.11]], "Y": [[3.31, 9.51, 8.8], [10.88, 9.29, 3.11], [0.84, 6.64, 10.1], [6.09, 7.38, 6.72], [1.64, 7.46, 5.82], [2.69, 7.81, 1.62], [6.0, 2.09, 8.97], [0.95, 2.14, 3.12], [6.14, 8.8, 1.45], [6.31, 4.82, 1.16], [8.97, 1.06, 5.67], [9.4, 8.57, 7.94]], "Zr": [[10.38, 3.25, 10.78], [3.28, 1.99, 6.1], [2.23, 1.89, 9.35], [9.09, 6.18, 5.71], [0.32, 10.66, 0.15], [3.97, 9.44, 4.32], [8.68, 3.7, 3.76], [0.99, 10.64, 6.26], [6.12, 3.79, 5.93], [0.37, 5.56, 2.52], [3.61, 5.25, 4.34], [3.08, 3.94, 1.25], [8.53, 6.87, 0.23], [9.11, 0.86, 9.0], [8.39, 4.91, 8.74], [4.01, 0.45, 0.96], [4.66, 6.61, 10.09], [0.98, 4.68, 7.42], [5.91, 0.04, 6.52], [7.42, 1.56, 1.01]]}}, "density": {"method": "The volume that VASP's r²SCAN+rVV10 gave after the learned potential's quench.", "known_error": "It was 4% from the measured density (root mean square) in 45 oxide glasses and dense films.", "g_per_cm3": 5.07}, "thermal_conductivity": {"method": "Calculated by the harmonic theory of Allen and Feldman, in r²SCAN+rVV10 without spin, by our plane-wave PAW DFT code. That relaxed the cell's atoms again at its volume, to 0.003 eV/Å, and found its force constants by perturbation theory, at 500 eV and Γ. They were interpolated to 4×4×4 wavevectors, with the long-ranged forces of the Born charges. A mode's diffusivity sums its couplings to the others by the heat flux, and we gave that sum's delta function a Gaussian's standard deviation of 1.1 meV, which is four spacings of the lower half of the modes. The modes have Bose–Einstein statistics, and the structure is frozen at every temperature. Anharmonicity, the long free paths of sound waves, any electrons' heat and a film's interfaces are left out.", "known_error": "It usually reads low, and it failed its check on films. For about 55 bulk oxide glasses at room temperature, it gave a median 0.8 of the measured value, and 0.65 to 1.1 for eight in ten. About a quarter of those were measured as diffusivities, which we multiplied by our own heat capacities. For 19 oxide and nitride films the median was 0.8 too, but that range was 0.5 to 1.6, and it predicted the changes between one laboratory's films no better than assuming none. In–Zn and In–Ga–Zn oxides read 0.45 to 0.75, and no oxide of Hf or Zr could be checked. Other temperatures are nearly unchecked, and the cold values can be much lower still, as Si₃N₄'s was at 100 K.", "at_300_k_w_per_m_k": 0.975, "along_x_y_and_z_at_300_k_w_per_m_k": [1.01, 0.982, 0.929], "by_temperature_w_per_m_k": {"100 K": 0.486, "150 K": 0.682, "200 K": 0.817, "250 K": 0.91, "300 K": 0.975, "400 K": 1.05, "500 K": 1.09, "600 K": 1.12}}, "dielectric_response": {"method": "Perturbation theory in r²SCAN+rVV10 by our DFT code, on a shifted 2×2×2 mesh, with the ions' part from the harmonic modes at Γ. One soft mode can dominate that part in a cell.", "known_error": "These weren't themselves checked against measurements. In 356 oxide cells both constants were a median 2% above those of a method in VASP, whose static constant erred by about 25% against measured oxides. That one was 1.6 to 1.8 times too high for five of nine films with much La or Zr, and only 0.4 to 0.6 of the four highest measured constants, those of Nb₂O₅, SrTa₂O₆, LaLuO₃ and a bismuth borate.", "electronic_dielectric_constant": 4.26, "static_dielectric_constant": 20.1, "mean_born_charges_e": {"O": -2.51, "Ti": 4.54, "Y": 3.84, "Zr": 5.03}}, "notes_on_the_results": {"remarks": ["2 of the 6 melts showed Bragg peaks at first, and ended amorphous only when cooled again, faster.", "1 of the 6 melts ended with crystallites or stacked layers, and is left out."]}, "run_times": ["r²SCAN+rVV10 relaxation, perturbation theory with a field and Allen–Feldman sums in our DFT code (96 atoms): 472 s on 16 vCPUs (AMD EPYC)."]}